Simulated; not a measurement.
{"formula": "TlCl", "space_group": "Pm-3m", "property": "the elastic constants, and the bulk, shear and Young's moduli", "method": {"name": "small strains, starting from the crystal as relaxed in vdW-DF3-opt2", "program": "VASP 6.6.1", "run_in": "vdW-DF3-opt2", "as_run": ["VASP strained the relaxed crystal, in vdW-DF3-opt2."], "in_general": "The cell is strained slightly along each independent direction, its atoms are relaxed, and the elastic constants are read from the stresses, in the ground state's own method and magnetic order. The moduli are Hill's means for a dense polycrystal at 0 K. They say how a perfect crystal gives at first, and nothing of when it yields or breaks. Our DFT code, VASP or ABINIT gives the forces and stresses, and our own scripts fit the constants to them. Outside our DFT code they also relax the atoms, and they correct VASP's stress for its cutoff."}, "notes": ["VASP strained the relaxed crystal, in vdW-DF3-opt2."], "structure": {"cell": {"a": 3.808}, "sites": [["Tl", "1a", 0, 0, 0], ["Cl", "1b", 0.5, 0.5, 0.5]], "relaxed_in": "vdW-DF3-opt2", "starting_structure": "a measured one from the Crystallography Open Database"}, "values": {"bulk_modulus_in_GPa": 29, "shear_modulus_in_GPa": 12, "Young's_modulus_in_GPa": 32}, "notes_on_the_results": {"notes": ["Elastic constants in GPa (atoms relaxed under strains of about 1%): C₁₁ = 47.2, C₁₂ = 19.6, C₄₄ = 10.9.", "A polycrystal, by Hill's mean: bulk modulus 28.8 GPa, shear modulus 12.0 GPa, Young's modulus 31.6 GPa, Poisson's ratio 0.32."]}, "run_times": {"this_calculation": ["The learned potential PET-OMat, finite-difference Hessian to precondition DFT's relaxation, 2 runs (2 atoms): 1 s each on 4 vCPUs (AMD EPYC).", "VASP, vdW-DF3-opt2 relaxation in a fixed cell for the elastic constants, 2 runs (2 atoms, 500 k-points, 1 step): 20 to 29 s each on 16 vCPUs.", "Together these used 13 vCPU-minutes."]}}